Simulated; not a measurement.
{"formula": "Ba2InNbO6", "space_group": "Fm-3m", "property": "point defect", "of": {"defect": "O vacancy"}, "method": {"name": "HSE06 supercell at one k-point, with the atoms held where r²SCAN left them after a search in PBEsol, and corrected for its size", "program": "VASP 6.6.1, with our DFT code for the band gap and the permittivities, and pydefect 0.10.1 for the correction", "known_error": "Seven anion vacancies' levels were 0.5 eV from measured ones on average."}, "notes": ["VASP then ran HSE06 on six of the defect's structures and on the perfect cell, with the atoms held. Those are the states that were stable in r²SCAN or might become so, and the hybrid hasn't tested any other charge. The valence-band top is the perfect cell's highest level, moved by r²SCAN's step from its k-point to the true top, and the gap of 5.1 eV is HSE06's by our DFT code.", "Each charge's spin was chosen at a k-point that splits degenerate levels, and in PBEsol unless another came close there, so a higher one may be the true one.", "The remaining notes are on the crystal's structure and ground state.", "In a wide-gap oxide of Ti, V, Nb, Ta, Mo or W, the gap in r²SCAN is typically 0 to 15% below the measured edge of absorption, by our tests."], "caution": "Some of these results are doubtful; see the notes after them.", "structure": {"cell": {"a": 8.307}, "sites": [["Ba", "8c", 0.25, 0.25, 0.25], ["In", "4a", 0, 0, 0], ["Nb", "4b", 0.5, 0.5, 0.5], ["O", "24e", 0.2603, 0, 0]], "relaxed_in": "r²SCAN", "starting_structure": "a calculated one from the Materials Project"}, "values": {"host_band_gap_eV": 5.12, "stable_charges": [2, 0, -1, -2], "further_charges_may_be_stable": true, "transition_levels": [{"charges": "+2/0", "above_valence_band_eV": 3.06, "below_conduction_band_eV": 2.06}, {"charges": "0/-1", "above_valence_band_eV": 4.3, "below_conduction_band_eV": 0.82}, {"charges": "-1/-2", "above_valence_band_eV": 4.71, "below_conduction_band_eV": 0.41}]}, "ground_state": {"method": "r²SCAN", "program": "our DFT code", "energy_above_hull_meV_per_atom": 0, "magnetic_order": "none"}, "notes_on_the_results": {"notes": ["Charges from +2 to −4 were calculated, in a supercell of 60 atoms whose images lie 10.2 Å apart. There, at one mean-value k-point, away from Γ, VASP relaxed 22 defect structures with PBEsol, and then, with r²SCAN, the best at each charge that the defect held. A relaxation stops, often at its first step in the second functional, once it is predicted to gain under 4 meV more in the first or 8 meV in the second, and that gain is counted. One that runs out of steps may have up to 50 meV left. The size correction (after Kumagai and Oba) uses a static permittivity of 29.", "As the Fermi level rises through the gap, the defect's charge goes from +2 to 0, then −1, then −2. (+2/0) lies 3.06 eV above the valence-band top and 2.06 eV below the conduction-band bottom. It takes more than one electron at once, but there the charge +1 lies 0.03 eV higher, so near that a negative U isn't shown. (0/−1) lies 4.30 eV above the valence-band top and 0.82 eV below the conduction-band bottom. (−1/−2) lies 4.71 eV above the valence-band top and 0.41 eV below the conduction-band bottom.", "Counting from the valence-band top, the study from r²SCAN's energies, in the same gap, has (+2/+1) at 3.06 eV; (+1/0) at 3.07 eV; (0/−1) at 4.42 eV; (−1/−2) at 4.74 eV.", "At a charge of +2, its nearest Nb (at first 1.99 Å away) moves about 0.2 Å outwards, and its nearest In (at first 2.16 Å away) moves about 0.1 Å outwards. At a charge of 0, its nearest Nb (at first 1.99 Å away) moves about 0.05 Å outwards, and its nearest In (at first 2.16 Å away) moves about 0.55 Å inwards. At a charge of −1, with one unpaired electron and 82% of the atoms' spin on one Nb, its nearest Nb (at first 1.99 Å away) moves about 0.05 Å inwards, and its nearest In (at first 2.16 Å away) moves about 0.6 Å inwards. At a charge of −2, with two unpaired electrons and 86% of the atoms' spin on one Nb, its nearest Nb (at first 1.99 Å away) moves about 0.2 Å inwards, and its nearest In (at first 2.16 Å away) moves about 0.65 Å inwards.", "In the study in r²SCAN, the last electron at a charge of −1 and −2 is bound hardly more deeply, if at all, than one that traps itself in the perfect crystal, which gains 0.55 eV with its self-interaction avoided. So it may belong or pass to the host, and those charges may not be stable. In such a compound of Nb, HSE06's gap may be too wide as well as too narrow, and the levels' depths err with it."]}, "run_times": {"this_property": ["Our DFT code, r²SCAN single point (10 atoms, 4×4×4 k-mesh): 7 s on 4 vCPUs (AMD EPYC).", "Our DFT code, HSE06 single point (10 atoms, 4×4×4 k-mesh): 28 s on 16 vCPUs (AMD EPYC).", "Our DFT code, r²SCAN single point with band energies (10 atoms, 5×5×5 k-mesh, bands at 4 k-points): 13 s on 4 vCPUs (AMD EPYC).", "Our DFT code, r²SCAN DFPT Γ-point phonons, permittivity and Born charges with their ground state (10 atoms, 4×4×4 k-mesh, further k-points of its own for the field's response): 39 s on 4 vCPUs (AMD EPYC).", "pydefect, finite-size charge corrections, 29 runs: 2 to 3 s each on 4 vCPUs, summing to 75 s.", "Its runs, timed or not, include those on the perfect crystal, and the semilocal search for the defect's structures."]}}